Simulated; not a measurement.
{"formula": "ScN", "space_group": "Fm-3m", "property": "surface energy and band edges", "of": {"face": "(1 0 0)", "termination": "ScN, with ScN at 2.25 Å beneath it as cut"}, "method": {"name": "r²SCAN on a slab, with HSE06 for the band edges that are marked so", "program": "dft", "known_error": "In our tests on ten faces, ionisation energies were on average 0.4 eV off in HSE06 and 0.8 in r²SCAN, and up to 1.1 and 1.7 too low (MgO), and seven faces' affinities 0.3 and 0.4 eV off on average, and up to 0.9 and 1.2; the surface energy is untested."}, "notes": ["The cut breaks 19.8 Sc–N (2.25 Å) bonds per nm², for the two new faces together.", "The slab is bare and stoichiometric. A learned potential (PET-OMat) chose its cut and starting positions, from which r²SCAN relaxed it, with its middle held. A reconstruction may have been missed."], "caution": "The crystal's structure or ground state is in some doubt; see the notes after the results.", "values": {"surface_energy_J_per_m2": 1.36, "ionisation_energy_eV": 3.76, "electron_affinity_eV": 3.44, "ionisation_energy_hse06_eV": 4.1, "electron_affinity_hse06_eV": 3.18, "gap_at_face_eV": 0.33, "tensile_surface_stress_averaged_over_directions_N_per_m": 3.1, "outer_atoms_move_out_from_slab_middle_A": {"Sc": -0.06, "N": -0.06}}, "structure": {"cell": {"a": 4.498}, "sites": [["Sc", "4a", 0, 0, 0], ["N", "4b", 0.5, 0.5, 0.5]], "relaxed_in": "r²SCAN", "starting_structure": "a measured one from the Crystallography Open Database", "slab": {"atoms": 20, "thickness_A": 22.5, "surface_cell": {"a": 3.18, "b": 3.18, "gamma": 90.0}}}, "ground_state": {"method": "r²SCAN", "program": "dft", "energy_above_hull_meV_per_atom": 0, "magnetic_order": "none"}, "notes_on_the_results": {"notes": ["The remaining notes are on the crystal's structure and ground state.", "In r²SCAN, a gap as narrow as this crystal's is often half the real one, or less."]}, "run_times": {"this_property": ["The learned potential PET-OMat, screening and relaxations of candidate slabs, 3 runs (at most 128 atoms): from 19 s (1 face) to 50 s (7 faces) on 16 vCPUs (AMD EPYC), summing to 1.7 min.", "r²SCAN relaxation in a fixed cell (14 atoms, 49 k-points, cell with vacuum, 4 steps): 35 s on 4 vCPUs (Intel Xeon).", "r²SCAN relaxation in a fixed cell, 7 runs (cell with vacuum): from 6 s (20 atoms, 49 k-points, 2 steps) to 2.3 min (56 atoms, 20 k-points, 3 steps) on 16 vCPUs, summing to 5.3 min.", "r²SCAN single point, 11 runs: from 4 s (14 atoms, 36 k-points, cell with vacuum) to 25 s (40 atoms, 12 k-points, cell with vacuum) on 4 vCPUs, summing to 2.0 min.", "r²SCAN single point, 5 runs (cell with vacuum): from 14 s (30 atoms, 49 k-points) to 38 s (40 atoms, 49 k-points) on 16 vCPUs, summing to 2.2 min.", "r²SCAN single point with band energies, 4 runs (cell with vacuum): from 5 s (20 atoms, 81 k-points, bands at 28 k-points) to 2.0 min (56 atoms, 35 k-points, bands at 26 k-points) on 16 vCPUs, summing to 4.2 min.", "r²SCAN single point with band energies (2 atoms, 9×9×9 k-mesh, bands at 1 k-point): 2 s on 4 vCPUs (Intel Xeon).", "HSE06 single point with band energies (2 atoms, 9×9×9 k-mesh, bands at 1 k-point): 10 s on 16 vCPUs (AMD EPYC).", "HSE06 single point, 4 runs (cell with vacuum): from 26 s (14 atoms, 36 k-points) to 7.3 min (40 atoms, 12 k-points) on 16 vCPUs, summing to 15 min.", "Together these used 7.9 vCPU-hours.", "These runs were for 4 cuts of its faces together."]}}